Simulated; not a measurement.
{"material": "amorphous Ga₀.₆Pr₀.₄O₀.₉₁N₀.₃₉ on GaN", "family": "amorphous insulators on GaN and silicon carbide", "design": {"channel": "GaN", "host": "Ga", "guest": "Pr", "share": 0.4, "nitrogen": 0.3}, "what": "band alignment of amorphous Ga₀.₆Pr₀.₄O₀.₉₁N₀.₃₉ on GaN(0001)", "method": "The line-up is the mean of 10 stacks in r²SCAN, and the insulator's edges are the median of 6 vibrating cells in dielectric-dependent PBE0. All were quenched with the learned potential PET-MAD. The channel's edges are HSE06's, with spin–orbit coupling. The code is our DFT code, but for the channel's lattice and spin–orbit shift and the permittivity, which are VASP's. The interfaces are abrupt, with no interlayer. A stack has a gap if r²SCAN gives it over 0.3 eV at its one k-point. The others are averaged in, and the barriers are unsound if they are the majority. The optical permittivity is from r²SCAN in VASP.", "check_against_measurements": {"summary": "Barriers for holes were compared with 18 photoemission values from three groups, mostly of simple oxides on GaN. A change of insulator within one group's values was 0.63 eV off, against 1.03 eV for predicting no change, but among the metal oxides alone it was hardly better than predicting no change. Barriers for electrons failed the same check (1.6 eV off, no better than no change), and oxynitrides, the interface's own dipole and the other properties are unchecked.", "properties": {"barrier for holes": {"bar": "missed, with an error in a change of 0.63 eV, where 0.5 was allowed and predicting no change gives 1.03", "least_change_taken_as_resolved": "0.65 eV"}}, "failed": {"barrier for electrons": "an error in a change of 1.63 eV, against a bar of 0.50 and 1.60 for predicting no change"}}, "known_limit": "Against 12 measured cases on GaN and SiC, ten of this method's conduction edges were within about 0.8 eV, as often high as low. MgO's was about 3 eV too low, and that of an oxide of Al and Ti 1.5 eV too high. So a change in the barrier for electrons between insulators was no better than predicting none. Where our DFT code holds a lanthanide's 4f shell in the core, it uses pslibrary's PAW files with an added f projector. That projector was set by agreement with VASP, so a repeat in VASP isn't wholly independent.", "caveats": ["The learned potential treated Pr as La. DFT has Pr with its 4f shell in the core, so the edges leave out any 4f levels.", "By our own rule, a cell is partly crystallised if its cations' strongest Bragg peak is over half a perfect crystal's. Glassy ones have 0.15 to 0.4 of it, and some lie between.", "The hybrid's gaps of these glasses can miss those of real films by about 2 eV either way. Silica's is 9.9 eV against a measured 8.9 (Afanas'ev and Stesmans, 2000), and MgO's barriers on GaN are 2.3 eV for holes and 0.1 for electrons, against a measured 1.2 and 2.8 (Supardan and colleagues, 2019)."], "against_photoemission": "This very pair wasn't compared. In the check's Ga₂O₃ on GaN, the insulator's conduction edge over the channel's valence edge is 0.38 eV below one group's measured value, and the barrier for holes is within 0.1 eV of one group's measured value. Nitrogen moves the valence edge, and this design may miss by another amount.", "percent_of_stacks_with_a_gap": 100.0, "channel_gap_ev": 3.154, "values": {"electron_barrier_ev": 0.631, "hole_barrier_ev": 0.022, "insulator_gap_ev": 3.807, "density_g_cm3": 5.769, "optical_permittivity": 4.385}, "standard_errors_of_sampling": {"electron_barrier_ev": 0.163, "hole_barrier_ev": 0.165, "insulator_gap_ev": 0.09, "density_g_cm3": 0.033, "optical_permittivity": 0.032}, "partly_crystallised_but_counted_with_the_rest": {"stacks": "0 of 10", "cells_of_the_glass": "0 of 6"}, "definitions": "The barrier for holes is the channel's valence edge less the insulator's, and that for electrons is the insulator's conduction edge less the channel's. By our own rule, the glass's valence edge passes over one filled level for every 20 anions, which in oxides usually puts it 0.2 to 0.7 eV under the highest, and with nitrogen can put it further. Its conduction edge passes over up to as many empty levels that are spread over fewer than ten atoms.", "run_times": ["r²SCAN and HSE06 on the channel's crystal in our DFT code (4 atoms): 11 s on 16 vCPUs (Intel Xeon).", "melt, quench and vibrations of the glass with PET-MAD, 6 runs (115 atoms): 2,279 to 2,431 s each on 4 vCPUs (AMD EPYC).", "r²SCAN relaxation of the glass in our DFT code, 6 runs (115 atoms): 299 to 989 s each on 16 vCPUs (AMD EPYC, Intel Xeon).", "levels of the glass in our DFT code, once with HSE06 and twice with dielectric-dependent PBE0, 6 runs (115 atoms): 320 to 1,504 s each on 16 vCPUs (AMD EPYC, Intel Xeon).", "melt and quench of the insulator on the channel with PET-MAD, 10 runs (291 atoms): 969 to 2,216 s each on 16 vCPUs (AMD EPYC).", "r²SCAN relaxation of the stack in our DFT code, 10 runs (381 atoms): 494 to 2,334 s each on 16 vCPUs (AMD EPYC, Intel Xeon)."]}